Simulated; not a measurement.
{"formula": "BaPtS6", "space_group": "P-1", "property": "refractive index and optical absorption", "method": {"name": "r²SCAN+rVV10 by independent particles, moved to HSE06's gap, without excitons, local fields, phonons or spin–orbit coupling", "program": "dft", "known_error": "In our tests on 54 crystals with direct gaps over 1.2 eV, it missed the refractive index measured below the gap by 3% on average, while Abbe numbers were about a quarter too high, and absorption near the edge was often only half the measured."}, "notes": ["If p, d or f levels of Pt form a band edge, spin–orbit coupling mixes them, which can brighten a weak or forbidden transition, though not one that parity forbids, and can shrink the spread between polarisations.", "The onsets share the error of HSE06's gap. In our tests on nine compounds of Pd, Pt or Ir without moments, none an oxide, fluoride or chloride, HSE06 missed the measured gap by 0.3 eV on average, either way.", "Coordinates of k are in the reciprocal axes of the conventional cell.", "The remaining notes are on the crystal's structure and ground state.", "The gap in r²SCAN+rVV10 is typically 20 to 30% too narrow, by our tests."], "caution": "The crystal's structure or ground state is in some doubt; see the notes after the results.", "values": {"refractive_index_at_long_wavelengths": 2.34, "electronic_permittivity": 5.45, "refractive_index_at_589_nm": 2.57, "refractive_index_at_589_nm_by_polarisation": {"at 26° from b": 2.24, "at 19° from a": 2.57, "at 16° from c": 2.85}, "birefringence_at_long_wavelengths": 0.433, "birefringence_at_589_nm": 0.606, "abbe_number": null, "onset_of_direct_absorption_at_1_per_μm_eV": 2.42, "onset_above_band_gap_eV": 0.11, "onset_of_direct_absorption_at_10_per_μm_eV": 2.72, "direct_absorption_at_589_nm_per_μm": 0, "efficiency_of_an_ideal_solar_cell_0.5_μm_thick_by_direct_absorption_percent": 13.2}, "structure": {"cell": {"a": 5.566, "b": 5.915, "c": 7.54, "alpha": 107.57, "beta": 92.99, "gamma": 98.62}, "sites": [["Ba", "1a", 0, 0, 0], ["Pt", "1e", 0.5, 0.5, 0], ["S", "2i", 0.1267, 0.5593, 0.1222], ["S", "2i", 0.3304, 0.5397, 0.5507], ["S", "2i", 0.448, 0.7503, 0.8179]], "relaxed_in": "r²SCAN+rVV10", "starting_structure": "a calculated one from the Alexandria database"}, "ground_state": {"method": "r²SCAN+rVV10", "program": "dft", "energy_above_hull_meV_per_atom": 171, "magnetic_order": "none"}, "notes_on_the_results": {"notes": ["Every transition is moved up by 0.73 eV, which makes the least direct gap 2.41 eV, as in HSE06. The band gap in HSE06 is 2.31 eV, and without phonons nothing is absorbed between the two.", "The transition across r²SCAN+rVV10's least direct gap, at a point near k = (0.14, 0.21, −0.52), is weak: its Kane energy 2|p|²/m is 0.34 eV, as a mean over polarisations. The first transition at that point whose mean Kane energy is 1 eV or more lies 2.37 eV higher.", "Some polarisation reaches 1 per μm at 2.41 eV, and at 2.53 eV all of them do, a spread of 0.12 eV. The first polarisation lies at 31° from b and the last at 49° from c, 81° apart.", "Up to 9 eV, the mean ε₂, smoothed by 0.1 eV, has a peak of 6.2 at 4.4 eV.", "The mean index rises by 0.3775 from 656 to 486 nm, for an Abbe number of 4.2, which doesn't count, since the crystal absorbs at or near those wavelengths.", "Sunlight (AM1.5G) offers 8.9 mA/cm² above the band gap of 2.31 eV, of which a film 500 nm thick on a mirror, with no reflection at its front, absorbs 7.2 by direct transitions. With only the radiative loss of a perfect absorber with that gap, a film's efficiency would be 13.2%.", "The remaining notes are on the crystal's structure and ground state.", "Started from a learned potential's guess instead, DFT relaxes the crystal into another form, with space group P-1 and 26.86 Å³ per atom, which is 18 meV per atom lower, and which the energy above the hull doesn't count."]}, "run_times": {"this_property": ["HSE06 single point with band energies (8 atoms, 45 k-points, bands at 13 k-points): 13 s on 16 vCPUs (AMD EPYC).", "r²SCAN+rVV10 single point with independent-particle optics (8 atoms, 75 k-points, 84 bands, k·p interpolation between the k-points): 66 s on 4 vCPUs (AMD EPYC).", "r²SCAN+rVV10 single point with independent-particle optics (8 atoms, 75 k-points, 1 k-point for the optics, 26 empty bands): 27 s on 4 vCPUs (AMD EPYC).", "Together these used 9.7 vCPU-minutes."]}}